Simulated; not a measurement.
{"formula": "SrCa8Ir2", "space_group": "C2/m", "property": "relaxed structure and formation energy", "method": {"name": "r²SCAN", "program": "our DFT code", "known_error": "On alloys and other crystals with few anions or none in our tests, it missed measured formation enthalpies by 0.05 eV per atom and volumes by 1.5% on average. Its competing phases and elements may have used any of our builds. Put on one zero, their energies agreed within 0.13 meV per atom in nine of ten, but about one magnetic run in fifty ended in another state."}, "notes": ["A learned potential took the relaxation's first steps, and DFT finished it. No distortion of lower symmetry was looked for, except any that an order of spins or orbitals brings, so the crystal may be unstable against one.", "The values with spin–orbit coupling rest on a further run, with no atom moved. All the others leave it out. In our tests on six compounds, our DFT code and VASP differed by 0.01 eV per atom on average in the coupling's effect on the formation energy.", "The hull is built from a list of measured and predicted phases of these elements, in the same method. Most of those were relaxed by a learned potential and then loosely by DFT, which in a few left the potential's cell as it was.", "In our tests the cohesive energies of 22 transition metals missed by 0.4 eV per atom on average, and a compound carries its elements' errors in proportion.", "The states at the Fermi level are averaged over about 0.1 eV.", "A label such as Ca1 counts that element's sites, in the structure's order.", "The formation energy is relative to fcc Sr (ferromagnetic in r²SCAN, unlike the real metal; the moments lower that metal by about 8 meV per Sr atom), fcc Ca and fcc Ir.", "Our list of phases has no other structure of this formula, so none was compared."], "values": {"formation_energy_eV_per_atom": -0.198, "energy_above_hull_meV_per_atom": 53, "cohesive_energy_eV_per_atom": 3.17, "band_gap_eV": 0.0, "states_at_fermi_level_per_eV_per_atom": 0.65, "unenhanced_sommerfeld_coefficient_mJ_per_K2_per_mol_of_atoms": 1.53, "density_g_per_cm3": 3.45, "volume_Å3_per_atom": 34.73, "magnetic_order": "none", "formation_energy_with_spin_orbit_eV_per_atom": -0.179, "band_gap_with_spin_orbit_eV": 0.0, "states_at_fermi_level_with_spin_orbit_per_eV_per_atom": 0.67, "dimensions_of_bonding": 3, "is_polar": false, "nearest_neighbours_Å": {"Ca–Ir": 2.92, "Sr–Ca": 3.95}, "neighbours": {"Sr": "8 Ca (4 at 3.95, 2 at 4.19 and 2 at 4.35 Å) and 2 Sr at 4.17 Å", "Ca1": "2 Ir at 2.94 Å (91° apart), 8 Ca at 3.40 to 4.00 Å and 1 Sr at 4.19 Å [2 more Ca at 4.17 Å]", "Ca2": "3 Ir (2 at 2.92 and 1 at 3.12 Å), 10 Ca at 3.27 to 4.17 Å and 1 Sr at 4.35 Å", "Ca3": "2 Ir at 3.00 Å (88° apart) and 4 Ca (1 at 3.40, 1 at 3.68 and 2 at 3.73 Å)", "Ca4": "1 Ir at 3.01 Å, 5 Ca (2 at 3.46, 2 at 3.58 and 1 at 3.59 Å) and 2 Sr at 3.95 Å", "Ir": "8 Ca at 2.92 to 3.12 Å"}, "lowest_mixture_of_other_formulas": [{"formula": "Ca4Ir", "space_group": "I4_1/amd", "share_of_atoms": 0.909, "formation_energy_eV_per_atom": -0.276, "structure_is_by_analogy": true}, {"formula": "Sr", "share_of_atoms": 0.091}], "energy_above_that_mixture_meV_per_atom": 53}, "structure": {"cell": {"a": 21.853, "b": 4.174, "c": 9.262, "beta": 115.24}, "sites": [["Sr", "2a", 0, 0, 0], ["Ca", "4i", 0.1184, 0, 0.4941], ["Ca", "4i", 0.1862, 0, 0.9363], ["Ca", "4i", 0.2894, 0, 0.7092], ["Ca", "4i", 0.4464, 0, 0.2897], ["Ir", "4i", 0.3061, 0, 0.2759]], "relaxed_in": "r²SCAN", "before_relaxation": {"source": "a calculated one from the Alexandria database", "space_group": "C2/m", "cell": {"a": 21.693, "b": 4.249, "c": 8.962, "beta": 114.16}, "sites": [["Sr", "2a", 0, 0, 0], ["Ca", "4i", 0.115, 0, 0.4879], ["Ca", "4i", 0.1863, 0, 0.9381], ["Ca", "4i", 0.2895, 0, 0.6968], ["Ca", "4i", 0.4455, 0, 0.2862], ["Ir", "4i", 0.306, 0, 0.2867]]}}, "notes_on_the_results": {"notes": ["No moments survive from a start with parallel spins."]}, "run_times": {"relaxation_and_ground_state": ["The learned potential PET-MAD, first guess at the structure, which DFT may not use (11 atoms): 8 s on 4 vCPUs (Intel Xeon).", "Our DFT code, r²SCAN single point, 2 runs (11 atoms): 15 s (80 k-points, light settings) and 36 s (24 k-points, spin-polarised) on 4 vCPUs (AMD EPYC).", "Our DFT code, r²SCAN single point, 2 runs (11 atoms): 13 s (240 k-points) and 14 s (80 k-points, spin-polarised, light settings) on 16 vCPUs (AMD EPYC).", "Our DFT code, r²SCAN relaxation (11 atoms, 96 k-points, 7 steps): 20 s on 16 vCPUs (AMD EPYC).", "Our DFT code, r²SCAN single point with band energies (11 atoms, 120 k-points, bands at 204 k-points): 20 s on 16 vCPUs (AMD EPYC).", "Our DFT code, r²SCAN single point with density of states (11 atoms, 80 k-points, 640-point k-mesh for the density of states): 20 s on 16 vCPUs (AMD EPYC).", "Our DFT code, r²SCAN+SOC single point with density of states (11 atoms, 80 k-points, 640-point k-mesh for the density of states): 89 s on 16 vCPUs (AMD EPYC).", "Together these used 51 vCPU-minutes."]}}